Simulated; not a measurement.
{"formula": "BiNiON", "space_group": "P4/nmm", "property": "lattice thermal conductivity", "of": {"temperature_K": 300}, "method": {"name": "harmonic phonons by finite displacements in r²SCAN", "program": "Our DFT code for the forces and phonopy 4.13 for the interpolation, with our own scripts for the force constants and sums", "known_error": "In our tests of r²SCAN, 11 of 136 crystals with a measured structure had an imaginary mode, and in 7 crystals whose lowest mode was at 20i to 73i cm⁻¹, VASP's lay within 9 cm⁻¹ of it."}, "notes": ["The electrons are smeared by 0.15 eV, which weakens any anomaly that comes from the Fermi surface.", "In a metal an imaginary mode can depend on the functional: in our test on a compound without moments, one of about 70i cm⁻¹ in r²SCAN was a real 75 in PBEsol.", "The k-points can move a metal's low modes far: in our tests a denser mesh raised one by half in one metal, and made a large imaginary one real in another.", "The vibrations are calculated without spin–orbit coupling, which can shift them with such heavy atoms."], "values": {"conductivity_W_per_m_K": null}, "structure": {"origin_choice": 2, "cell": {"a": 3.78, "c": 7.569}, "sites": [["Bi", "2c", 0.25, 0.25, 0.3268], ["Ni", "2a", 0.75, 0.25, 0], ["O", "2b", 0.75, 0.25, 0.5], ["N", "2c", 0.25, 0.25, 0.936]], "relaxed_in": "r²SCAN", "starting_structure": "a calculated one from the Open Quantum Materials Database"}, "ground_state": {"method": "r²SCAN", "program": "our DFT code", "energy_above_hull_meV_per_atom": 421, "magnetic_order": "none"}, "notes_on_the_results": {"notes": ["No conductivity was calculated, since the Boltzmann equation needs every phonon to be real.", "There are imaginary modes at 2 of the 6 wavevectors that were calculated. The lowest calculated mode is 17i cm⁻¹ at Z. It has 92% of its kinetic energy on Bi, and moves the atoms mostly perpendicular to c. So the crystal, as calculated, would probably distort at 0 K, unless zero-point motion prevents it. Heat can make such a structure stable, which harmonic phonons can't show. The interpolation between the waves goes down to 53i cm⁻¹, which may be its own error."]}, "run_times": {"this_property": ["Our DFT code, r²SCAN single point, 2 runs (8 atoms): 19 s (800 k-points) and 22 s (1,728 k-points) on 4 vCPUs (AMD EPYC).", "Our DFT code, r²SCAN single point, 36 runs: from 14 s (8 atoms, 800 k-points) to 84 s (16 atoms, 864 k-points) on 16 vCPUs (AMD EPYC), summing to 23 min.", "phonopy, phonon spectrum and thermal properties from given force constants (8 atoms): 2 s on 4 vCPUs (AMD EPYC).", "phonopy, phonon density of states from given force constants (8 atoms): 2 s on 4 vCPUs (AMD EPYC).", "Together these used 6.3 vCPU-hours."]}}